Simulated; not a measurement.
{"material": "AgMg(110) on Mo₂C(111) (ζ-Fe₂N structure)", "family": "metal films on conducting carbides and nitrides", "design": {"metal": "AgMg(110)", "substrate": "Mo2C(111)"}, "interface": "AgMg(110) on Mo₂C(111) (ζ-Fe₂N structure)", "metal_structure": "caesium chloride", "model": "A clean film on a clean face, at 0 K. It is strained to a common cell with at least six of its atoms to a layer, and never to a smaller one or a multiple of that, even where the two lattices match, so it usually meets the face at many different sites. The work of adhesion is the work to part them, or twice the metal's surface energy if that is less. The contact angle follows from it by the Young–Dupré equation.", "method": "r²SCAN+rVV10 with PAW at 450 eV, in the DFT code. The learned potential PET-MAD searched for the face's reconstruction and the film's placing, and DFT relaxed the lowest that it found, with the ceramic's lower half held and the film's outer layers rigid. There is no dipole correction. Each material's crystal and surface energy, and an insulator's band edges, were calculated once beforehand, and aren't among this design's timed runs.", "check_against_measurements": {"summary": "The work of adhesion was compared with published wetting, mostly read at second hand (Samsonov 1980, Xiao 1996, Nicholas 1998, Frage 2002, and others). Nearly all is of liquid drops, whose works were divided by 0.78, the median ratio of the liquids' measured tensions to the calculated surface energies. Only six pairs on these crystals were scored, too few for a verdict. Changes between Ag, Cu, Co and Ni on TiN were 0.89 J/m² off, against 1.68 for predicting none. The one change of substrate was 2.7 J/m² off, against a single doubtful angle for Co on ZrN, so the least change is supported only for a change of metal. On TiN and TiC, Ag, Cu, Co and Sn came out 0.5 to 1.2 J/m² too high. Pairs that reacted in the laboratory or were disputed were left out, though some are allowed here, such as Co on TiC. The angle was not scored, and the height is unchecked. Those six are all on the rock salt structure. Two that were found later, Cu on Mo₂C and Ag on Ti₂SnC, were missed by 0.1 and 0.2 J/m². The second was calculated to wet fully, so its value is just twice silver's surface energy. The other structures are unchecked, as are films of Sb, Bi and compounds.", "properties": {"work of adhesion": {"bar": "missed, with an error in a change of 1.30 J/m² where at most 0.45 was allowed, on 4 independent changes where 8 were needed", "least_change_taken_as_resolved": "1.5 J/m²"}}}, "known_limit": "The work to part is the strained film's, while the metal's surface energy is the unstrained one. The contact angle, the cap on the work of adhesion and any interface energy therefore mix the two, and may be biased where the strain changes the film's area by over 5%, as it does in this cell. The size of that bias wasn't calculated.", "warnings": ["The film is perfectly ordered, and none of its elements is let gather at a face. Its contact angle is only formal."], "work_of_adhesion_J_per_m2": 2.18, "work_to_part_J_per_m2": 2.34, "work_to_part_before_sides_relax_J_per_m2": 2.79, "work_to_part_by_PET_MAD_J_per_m2": 1.86, "given_back_as_sides_relax_J_per_m2": {"film": 0.27, "ceramic": 0.18}, "contact_angle_degrees": 0, "metal_surface_energy_J_per_m2": 1.09, "ceramic_surface_energy_mean_of_both_faces_J_per_m2": 3.09, "first_layer_above_highest_ceramic_atom_angstrom": 1.83, "first_layer_to_nearest_ceramic_atom": {"Ag–Mo": {"least_angstrom": 2.67, "mean_angstrom": 2.89, "film_atoms": 7, "film_atoms_near_the_least": 5, "near_means_within_angstrom": 0.35}, "Ag–C": {"least_angstrom": 2.35, "mean_angstrom": 3.27, "film_atoms": 7, "film_atoms_near_the_least": 2, "near_means_within_angstrom": 0.35}, "Mg–Mo": {"least_angstrom": 2.74, "mean_angstrom": 2.89, "film_atoms": 7, "film_atoms_near_the_least": 7, "near_means_within_angstrom": 0.35}, "Mg–C": {"least_angstrom": 2.25, "mean_angstrom": 3.18, "film_atoms": 7, "film_atoms_near_the_least": 2, "near_means_within_angstrom": 0.35}}, "in_the_top_angstrom_of_a_cell_of_the_bare_face": "3 Mo and 2 C", "area_angstrom2": 98.0, "film_principal_strains": [-0.016, -0.0696], "angle_as_laid_between_film_shortest_in_plane_bond_and_face_shortest_repeat_degrees": 21.3, "k_mesh": [4, 2, 1], "crystals": ["Mo₂C is indexed in Pbcn, with a = 4.718 Å, b = 6.040 Å, c = 5.197 Å, as DFT relaxed it. It started from the Materials Project's entry mp-1552, which PET-MAD relaxed first.", "AgMg is indexed in Pm-3m, with a = 3.288 Å, as DFT relaxed it. It started from the Crystallography Open Database's entry 1509456, which PET-MAD relaxed first."], "structure_relaxed_by_PET_MAD": {"cell_angstrom": [[-3.171, 6.978, 0.0], [-10.868, -6.978, 0.0], [0.0, 0.0, 28.59]], "elements": ["Mo", "Mo", "Mo", "Mo", "Mo", "Mo", "C", "C", "C", "C", "Mo", "Mo", "Mo", "Mo", "C", "C", "C", "C", "Mo", "Mo", "Mo", "Mo", "Mo", "Mo", "Mo", "Mo", "Mo", "Mo", "Mo", "Mo", "C", "C", "C", "C", "Mo", "Mo", "Mo", "Mo", "C", "C", "C", "C", "Mo", "Mo", "Mo", "Mo", "Mo", "Mo", "Mo", "Mo", "Mo", "Mo", "Mo", "Mo", "C", "C", "C", "C", "Mo", "Mo", "Mo", "Mo", "C", "C", "C", "C", "Mo", "Mo", "Mo", "Mo", "Mo", "Mo", "Mg", "Mg", "Mg", "Mg", "Mg", "Mg", "Mg", "Ag", "Ag", "Ag", "Ag", "Ag", "Ag", "Ag", "Mg", "Mg", "Mg", "Mg", "Mg", "Mg", "Mg", "Ag", "Ag", "Ag", "Ag", "Ag", "Ag", "Ag", "Mg", "Mg", "Mg", "Mg", "Mg", "Mg", "Mg", "Ag", "Ag", "Ag", "Ag", "Ag", "Ag", "Ag", "Mg", "Mg", "Mg", "Mg", "Mg", "Mg", "Mg", "Ag", "Ag", "Ag", "Ag", "Ag", "Ag", "Ag"], "positions_angstrom": [[-4.272, 0.836, 5.5], [-11.291, 0.836, 5.5], [-1.466, 0.463, 6.064], [-8.486, 0.463, 6.064], [-6.262, -1.49, 6.278], [-13.281, -1.49, 6.278], [-2.832, 2.102, 6.064], [-9.851, 2.102, 6.064], [-4.445, 5.328, 6.086], [-8.293, -1.649, 6.086], [-3.3, -1.716, 6.608], [-10.319, -1.716, 6.608], [-4.332, 3.382, 6.91], [-8.18, -3.595, 6.91], [-6.412, 3.217, 6.891], [-10.26, -3.76, 6.891], [-4.776, -0.235, 7.039], [-11.796, -0.235, 7.039], [-1.436, 3.144, 7.264], [-8.456, 3.144, 7.264], [-6.292, 1.204, 7.472], [-10.14, -5.774, 7.472], [-3.293, 0.91, 8.03], [-10.313, 0.91, 8.03], [-4.332, 6.031, 8.271], [-8.18, -0.946, 8.271], [-5.282, -1.238, 8.809], [-12.301, -1.238, 8.809], [-6.242, 3.809, 9.06], [-10.09, -3.168, 9.06], [-6.734, 0.193, 9.286], [-10.583, -6.784, 9.286], [-5.149, -3.296, 9.286], [-12.168, -3.296, 9.286], [-3.379, 3.549, 9.51], [-7.227, -3.429, 9.51], [-1.13, 1.66, 9.887], [-8.153, 1.659, 9.896], [-3.209, 1.524, 10.087], [-10.233, 1.515, 10.089], [-4.818, 4.969, 10.075], [-8.661, -2.002, 10.068], [-5.29, 1.38, 10.286], [-9.139, -5.606, 10.294], [-3.079, -0.54, 10.527], [-10.091, -0.549, 10.543], [-3.358, 6.114, 11.038], [-7.232, -0.823, 11.06], [-5.044, -2.669, 11.278], [-12.076, -2.677, 11.317], [-5.211, 3.948, 11.896], [-9.055, -3.057, 11.872], [-3.061, 2.014, 12.129], [-10.099, 1.963, 12.14], [-3.548, -1.55, 12.276], [-10.548, -1.562, 12.301], [-5.112, 1.929, 12.388], [-8.973, -5.096, 12.413], [-7.177, 1.804, 12.568], [-11.036, -5.224, 12.527], [-5.061, -0.098, 12.764], [-12.096, -0.175, 12.777], [-3.245, 6.74, 13.184], [-7.075, -0.215, 13.191], [-1.64, 3.206, 13.121], [-8.706, 3.157, 13.083], [-2.112, -0.348, 13.173], [-9.122, -0.336, 13.226], [-3.086, 4.678, 13.519], [-6.902, -2.316, 13.412], [-4.091, -2.637, 13.858], [-10.884, -2.768, 13.869], [-5.098, 9.05, 15.074], [-10.999, 3.916, 15.977], [-15.459, 5.078, 16.067], [-5.591, 5.651, 15.846], [-10.21, 6.882, 15.512], [-11.391, 1.005, 15.361], [-9.414, 9.671, 15.974], [-13.464, 2.819, 16.182], [-8.428, 4.901, 16.208], [-12.822, 5.925, 15.969], [-14.103, 0.074, 15.604], [-7.423, 7.645, 15.546], [-8.884, 2.078, 15.251], [-6.948, 10.7, 16.136], [-13.653, 1.316, 18.391], [-8.567, 3.313, 18.362], [-12.993, 4.387, 18.411], [-3.474, 5.41, 18.368], [-7.791, 6.388, 18.378], [-12.341, 7.394, 18.248], [-7.248, 9.303, 18.408], [-15.581, 3.366, 18.279], [-10.411, 5.412, 18.278], [-14.87, 6.378, 18.383], [-5.294, 7.51, 17.805], [-9.789, 8.291, 18.356], [-11.153, 2.331, 18.229], [-5.988, 4.317, 18.303], [-4.983, 8.84, 20.765], [-10.74, 3.856, 20.765], [-15.204, 4.852, 20.765], [-5.629, 5.849, 20.765], [-10.094, 6.846, 20.765], [-11.386, 0.865, 20.765], [-9.447, 9.836, 20.765], [-13.295, 2.859, 20.765], [-8.184, 4.852, 20.765], [-12.649, 5.849, 20.765], [-13.942, -0.132, 20.765], [-7.538, 7.843, 20.765], [-8.831, 1.862, 20.765], [-6.892, 10.833, 20.765], [-13.618, 1.364, 23.09], [-8.508, 3.357, 23.09], [-12.972, 4.354, 23.09], [-3.397, 5.351, 23.09], [-7.861, 6.348, 23.09], [-12.326, 7.344, 23.09], [-7.215, 9.338, 23.09], [-15.528, 3.357, 23.09], [-10.417, 5.351, 23.09], [-14.881, 6.348, 23.09], [-5.306, 7.344, 23.09], [-9.77, 8.341, 23.09], [-11.063, 2.36, 23.09], [-5.952, 4.354, 23.09]]}, "structure_relaxed_by_DFT": {"cell_angstrom": [[-3.171, 6.978, 0.0], [-10.868, -6.978, 0.0], [0.0, 0.0, 28.59]], "elements": ["Mo", "Mo", "Mo", "Mo", "Mo", "Mo", "C", "C", "C", "C", "Mo", "Mo", "Mo", "Mo", "C", "C", "C", "C", "Mo", "Mo", "Mo", "Mo", "Mo", "Mo", "Mo", "Mo", "Mo", "Mo", "Mo", "Mo", "C", "C", "C", "C", "Mo", "Mo", "Mo", "Mo", "C", "C", "C", "C", "Mo", "Mo", "Mo", "Mo", "Mo", "Mo", "Mo", "Mo", "Mo", "Mo", "Mo", "Mo", "C", "C", "C", "C", "Mo", "Mo", "Mo", "Mo", "C", "C", "C", "C", "Mo", "Mo", "Mo", "Mo", "Mo", "Mo", "Mg", "Mg", "Mg", "Mg", "Mg", "Mg", "Mg", "Ag", "Ag", "Ag", "Ag", "Ag", "Ag", "Ag", "Mg", "Mg", "Mg", "Mg", "Mg", "Mg", "Mg", "Ag", "Ag", "Ag", "Ag", "Ag", "Ag", "Ag", "Mg", "Mg", "Mg", "Mg", "Mg", "Mg", "Mg", "Ag", "Ag", "Ag", "Ag", "Ag", "Ag", "Ag", "Mg", "Mg", "Mg", "Mg", "Mg", "Mg", "Mg", "Ag", "Ag", "Ag", "Ag", "Ag", "Ag", "Ag"], "positions_angstrom": [[-4.272, 0.836, 5.5], [-11.291, 0.836, 5.5], [-1.466, 0.463, 6.064], [-8.486, 0.463, 6.064], [-6.262, -1.49, 6.278], [-13.281, -1.49, 6.278], [-2.832, 2.102, 6.064], [-9.851, 2.102, 6.064], [-4.445, 5.328, 6.086], [-8.293, -1.649, 6.086], [-3.3, -1.716, 6.608], [-10.319, -1.716, 6.608], [-4.332, 3.382, 6.91], [-8.18, -3.595, 6.91], [-6.412, 3.217, 6.891], [-10.26, -3.76, 6.891], [-4.776, -0.235, 7.039], [-11.796, -0.235, 7.039], [-1.436, 3.144, 7.264], [-8.456, 3.144, 7.264], [-6.292, 1.204, 7.472], [-10.14, -5.774, 7.472], [-3.293, 0.91, 8.03], [-10.313, 0.91, 8.03], [-4.332, 6.031, 8.271], [-8.18, -0.946, 8.271], [-5.282, -1.238, 8.809], [-12.301, -1.238, 8.809], [-6.242, 3.809, 9.06], [-10.09, -3.168, 9.06], [-6.734, 0.193, 9.286], [-10.583, -6.784, 9.286], [-5.149, -3.296, 9.286], [-12.168, -3.296, 9.286], [-3.379, 3.549, 9.51], [-7.227, -3.429, 9.51], [-1.117, 1.663, 9.879], [-8.142, 1.658, 9.886], [-3.201, 1.528, 10.086], [-10.221, 1.524, 10.094], [-4.824, 4.964, 10.078], [-8.666, -2.015, 10.08], [-5.298, 1.393, 10.313], [-9.141, -5.597, 10.318], [-3.091, -0.541, 10.507], [-10.102, -0.551, 10.545], [-3.357, 6.116, 11.036], [-7.206, -0.842, 11.066], [-5.027, -2.632, 11.265], [-12.071, -2.658, 11.305], [-5.231, 3.967, 11.861], [-9.066, -3.042, 11.854], [-3.065, 2.03, 12.126], [-10.092, 1.992, 12.154], [-3.552, -1.532, 12.266], [-10.56, -1.57, 12.296], [-5.118, 1.953, 12.42], [-8.973, -5.082, 12.434], [-7.189, 1.819, 12.527], [-11.038, -5.199, 12.49], [-5.076, -0.081, 12.774], [-12.121, -0.172, 12.783], [-3.283, 6.75, 13.164], [-7.109, -0.213, 13.175], [-1.64, 3.223, 13.125], [-8.68, 3.199, 13.087], [-2.151, -0.284, 13.152], [-9.158, -0.284, 13.184], [-3.094, 4.67, 13.5], [-6.912, -2.323, 13.411], [-4.066, -2.601, 13.861], [-10.914, -2.742, 13.875], [-5.126, 9.072, 15.051], [-11.067, 3.992, 15.962], [-15.47, 5.173, 16.051], [-5.569, 5.662, 15.819], [-10.234, 6.912, 15.466], [-11.43, 1.149, 15.222], [-9.375, 9.652, 15.883], [-13.528, 2.853, 16.163], [-8.48, 4.918, 16.156], [-12.882, 6.02, 15.872], [-14.09, 0.13, 15.487], [-7.426, 7.603, 15.506], [-8.899, 2.111, 15.188], [-6.925, 10.733, 16.112], [-13.665, 1.351, 18.365], [-8.575, 3.342, 18.319], [-13.005, 4.449, 18.345], [-3.51, 5.464, 18.322], [-7.767, 6.42, 18.303], [-12.351, 7.443, 18.134], [-7.257, 9.333, 18.369], [-15.588, 3.419, 18.262], [-10.413, 5.452, 18.272], [-14.884, 6.433, 18.372], [-5.293, 7.596, 17.69], [-9.788, 8.314, 18.321], [-11.163, 2.374, 18.199], [-6.008, 4.321, 18.248], [-4.995, 8.868, 20.718], [-10.752, 3.884, 20.718], [-15.217, 4.881, 20.718], [-5.642, 5.878, 20.718], [-10.106, 6.874, 20.718], [-11.399, 0.894, 20.718], [-9.459, 9.865, 20.718], [-13.308, 2.887, 20.718], [-8.197, 4.881, 20.718], [-12.661, 5.878, 20.718], [-13.954, -0.103, 20.718], [-7.55, 7.871, 20.718], [-8.843, 1.89, 20.718], [-6.904, 10.862, 20.718], [-13.631, 1.392, 23.043], [-8.52, 3.386, 23.043], [-12.984, 4.382, 23.043], [-3.409, 5.379, 23.043], [-7.874, 6.376, 23.043], [-12.338, 7.373, 23.043], [-7.227, 9.366, 23.043], [-15.54, 3.386, 23.043], [-10.429, 5.379, 23.043], [-14.893, 6.376, 23.043], [-5.318, 7.373, 23.043], [-9.783, 8.37, 23.043], [-11.076, 2.389, 23.043], [-5.965, 4.382, 23.043]]}, "work_of_adhesion_is_capped": "The calculated work to part is larger than the metal's own work of cohesion, so the work of adhesion is the latter. The work to part is the interface's, and a margin of under about 0.1 J/m² doesn't settle which would break first.", "run_times": ["search of a film's placings with PET-MAD (128 atoms): 125 s on 16 vCPUs (AMD EPYC).", "r²SCAN+rVV10 relaxation of a slab, 5 runs (56 to 128 atoms): 49 to 431 s each on 16 vCPUs (AMD EPYC, Intel Xeon)."]}